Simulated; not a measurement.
{"formula": "Ca4Pt2Ag", "space_group": "R-3m", "property": "optical response and colour of a metal", "method": {"name": "r²SCAN", "program": "dft", "known_error": "In our tests on 21 metals, its reflectance near 633 nm missed the measured one by 4 percentage points in the median, but by 19 to 28 in copper, TiN and AuAl₂, and in an earlier test by 38 in VN."}, "notes": ["The spectrum is that of independent particles, without local fields or spin–orbit coupling. The free electrons' damping isn't calculated, but taken as 0.1 eV. The transitions between bands are smeared by 0.1 eV, and their lifetimes, which would smooth peaks and dips, are left out.", "A reflectance is a flat surface's at normal incidence, and the colour is that of its mirror reflection in daylight. They and ε are means over polarisations. The film is free-standing and has that mean ε, and the sunlight is AM1.5G. The sphere is far smaller than the wavelength, and a value for a range is a mean over photon energy. The dip is the lowest clear local minimum from 390 to 750 nm, and its place is only rough.", "The lowest plasmon is taken as the first energy at which ε₁ rises through zero with an ε₂ under 2, or under 5 if that zero is sharp. The strongest peak of energy loss can lie far higher. Over 8 eV ε₁ often grazes zero, so the plasmon can be many eV wide, and another zero could have counted. Its energy hasn't been tested against measurement."], "structure": {"cell": {"a": 4.98, "c": 24.184}, "sites": [["Ca", "6c", 0, 0, 0.128], ["Ca", "6c", 0, 0, 0.379], ["Pt", "6c", 0, 0, 0.2522], ["Ag", "3a", 0, 0, 0]], "relaxed_in": "r²SCAN", "starting_structure": "a calculated one from the Alexandria database"}, "values": {"unscreened_plasma_energy_of_free_electrons_eV": 3.45, "least_unscreened_plasma_energy_over_polarisations_eV": 3.32, "polarisation_of_plasmon_and_onset": "none, as they are those of the mean ε", "lowest_plasmon_eV": 10.69, "interband_onset_eV": null, "reflectance_percent": {"450 nm": 43, "550 nm": 63, "633 nm": 60, "650 nm": 58}, "permittivity_at_633_nm": {"ε1": -6.5, "ε2": 18}, "dip_in_reflectance": {"wavelength_nm": 420, "reflectance_percent": 31}, "interband_ε2": {"0.5 eV": 38, "0.75 eV": 43, "1 eV": 39, "1.25 eV": 23, "1.5 eV": 16, "2 eV": 16, "3 eV": 6.1, "5 eV": 4.8}, "plasmonic_quality_−ε1/ε2_at_633_nm": 0.37, "colour_CIELAB": {"L*": 83, "a*": -8, "b*": 16, "C*": 18}, "sunlight_absorbed_by_an_opaque_piece_percent": 41, "daylight_through_a_10_nm_film_percent": 35, "width_of_hyperbolic_range_eV": 0.0, "absorption_of_a_small_sphere_in_water_um2_per_um3": {"400 to 700 nm": 31, "700 to 1350 nm": 7.1}, "mean_interband_ε2_from_800_to_2500_nm": 32}, "ground_state": {"method": "r²SCAN", "program": "dft", "energy_above_hull_meV_per_atom": 21, "magnetic_order": "none"}, "notes_on_the_results": {"notes": ["The free electrons' plasma energy is 3.45 eV (3.5 across c and 3.3 along c). The mean ε₁ first rises through zero at 0.62 eV, but with an ε₂ of 43 that is too damped to count as a plasmon. The lowest zero that is sharp, or has little loss, is the plasmon at 10.69 eV.", "Up to 8 eV, the mean ε₂ of the transitions between bands has local peaks of 44 at 0.8 eV, 8.2 at 3.2 eV, 5.0 at 5.1 eV and 5.1 at 6.5 eV. It is already over 1 at 0.3 eV, the lowest energy that is looked at, so no onset is given. A clear window, in which it stays under 1 just above the plasmon, is looked for only where the plasmon lies under 5 eV.", "At 633 nm, depending on the polarisation, it reflects 58% across c and 64% along c, a contrast of 6 points.", "Between 0.5 and 5 eV, a small sphere of it in water absorbs with its most prominent peak at 3.82 eV, where its cross-section for each volume is 78 μm² per μm³ and ε is −1.3 + 3.5i. The sphere's plasmon needs ε₁ near −3.5 and a small ε₂.", "From 4.06 eV to 4.55 eV, ε₁ is negative for one polarisation and positive for another, and that is the widest of several such stretches. But to count as hyperbolic it has to be larger in size than ε₂ in both, and no such range is 0.05 eV wide. Within that stretch it comes nearest at 4.51 eV, where ε is −0.20 + 3.3i across c and 0.22 + 3.4i along c."]}, "run_times": {"this_property": ["r²SCAN single point with independent-particle optics (7 atoms, 392 k-points, 128 bands, k·p interpolation between the k-points): 71 s on 4 vCPUs (AMD EPYC)."]}}